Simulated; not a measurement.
{"formula": "LiSrInF6", "space_group": "P312", "property": "orbital make-up of the electronic states", "method": {"name": "r²SCAN, with Löwdin's projections of the states", "program": "our DFT code", "known_error": "In our tests on 61 crystals, our DFT code and VASP agreed within 0.05 eV on a centre and 1 point on a share nine times in ten, but another choice of orbitals often changes a share by 10 to 60% of itself, and typically moves a centre by 0.1 eV, or by 0.3 for an early metal's d and 0.7 for a metal's p."}, "notes": ["Our DFT code projects the states on free atoms' orbitals, made orthogonal by Löwdin's method, and our own script averages over energy, so counts and shares are approximate.", "A shell's centre is the mean energy of the middle 80% of its filled states, over all its element's atoms, and its marks are the means around their 10% and 90% points. Its count includes its share of the bonds, so a formally empty shell has one too.", "What a shell has below the lowest energy that is counted, as in the 2s bands of N, O and F, is left out, so its count can be short.", "Energies are from the valence-band top, and states are counted down to −12 eV, or −17 for In 5s. A shell may have gaps between its marks, so its centre is a mean and needn't be a level. Weight in a distant band can pull a mark far out, and the centre too.", "The shares of the highest filled and the lowest empty state are means over any states that are degenerate with them. Those within 0.3 eV can differ, since a flatter band nearby can outweigh that state.", "The empty d shell of Sr is projected on for the shares, and not for the counts.", "The d shell of Sr is wide enough to take in part of the neighbours' states, so its weight in the filled states can be too high.", "These states are calculated without spin–orbit coupling, which would split In 5p.", "The remaining notes are on the crystal's structure and ground state.", "The gap of a halide in r²SCAN is typically 25 to 35% too narrow, by our tests."], "caution": "Some of these results are doubtful; see the notes after them.", "values": {"filled_shells": {"In 5s": {"electrons_per_atom": 0.4, "centre_eV": -3.5, "lower_mark_eV": -3.5, "upper_mark_eV": -3.4}, "In 5p": {"electrons_per_atom": 0.5, "centre_eV": -2.0, "lower_mark_eV": -2.3, "upper_mark_eV": -1.2}, "F 2p": {"electrons_per_atom": 5.7, "centre_eV": -0.9, "lower_mark_eV": -2.4, "upper_mark_eV": -0.1}}, "shares_within_0.3_eV_of_the_valence_band_top_percent": {"F 2p": 97, "the rest": 3}, "shares_within_0.3_eV_of_the_conduction_band_bottom_percent": {"In 5s": 31, "F 2p": 11, "In 5p": 1, "the rest": 57}, "shares_of_the_highest_filled_state_percent": {"F 2p": 96, "the rest": 4}, "shares_of_the_lowest_empty_state_percent": {"In 5s": 29, "F 2p": 9, "the rest": 62}}, "structure": {"cell": {"a": 5.341, "c": 5.288}, "sites": [["Li", "1a", 0, 0, 0], ["Sr", "1d", "1/3", "2/3", 0.5], ["In", "1e", "2/3", "1/3", 0], ["F", "6l", 0.3287, 0.0248, 0.2166]], "relaxed_in": "r²SCAN", "starting_structure": "a calculated one from the Alexandria database"}, "ground_state": {"method": "r²SCAN", "program": "our DFT code", "energy_above_hull_meV_per_atom": 34, "magnetic_order": "none"}, "notes_on_the_results": {"notes": ["The rest of the states lies in shells that aren't named, such as most elements' outer s, or in no orbital, as between the atoms. At the conduction-band bottom it is so large that the named shells are a poor description. Most metals' empty p shells aren't projected on, so their neighbours' counts and shares take in part of that weight."]}, "run_times": {"this_property": ["Our DFT code, r²SCAN single point with density of states, 2 runs (9 atoms, 180 k-points, 1,584-point k-mesh for the density of states): 17 to 24 s each on 16 vCPUs (Intel Xeon).", "Of these, the runs added for the analysis of the shells (methods run: r²SCAN) used 6.4 vCPU-minutes.", "Of these, the runs added for the analysis of the band edges (methods run: r²SCAN) used 4.5 vCPU-minutes.", "A calculation may also rest on runs that weren't added for it."]}}